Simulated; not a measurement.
{"formula": "MnIn2Se3S", "space_group": "P1", "property": "relaxed structure and formation energy", "method": {"name": "r²SCAN+rVV10", "program": "dft", "known_error": "On compounds with a large volume per atom in our tests, it missed measured formation enthalpies by 0.06 eV per atom and volumes by 1.7% on average. Its competing phases and elements may have used any of our builds. Put on one zero, their energies agreed within 0.13 meV per atom in nine of ten, but about one magnetic run in fifty ended in another state."}, "notes": ["A learned potential took the relaxation's first steps, and DFT finished it. No distortion of lower symmetry was looked for, except any that an order of spins or orbitals brings, so the crystal may be unstable against one.", "The hull is built from a list of measured and predicted phases of these elements, in the same method. Most of those were relaxed by a learned potential and then loosely by DFT, which in a few left the potential's cell as it was.", "In our tests the cohesive energies of 22 transition metals missed by 0.4 eV per atom on average, and a compound carries its elements' errors in proportion.", "A label such as In1 counts that element's sites, in the structure's order.", "Our list of phases has no other structure of this formula, so none was compared.", "Its gap is called direct or indirect in the zone of the magnetic cell, which is twice as large as the crystal's primitive cell and folds its bands.", "Without a U, the gap in r²SCAN+rVV10 of a compound with moments on an open d shell can be several times too narrow.", "r²SCAN+rVV10 can choose the wrong magnetic order, or give one to a crystal that really has none."], "values": {"formation_energy_eV_per_atom": -0.773, "energy_above_hull_meV_per_atom": 24, "cohesive_energy_eV_per_atom": 3.62, "band_gap_eV": 1.5, "gap_is_direct": true, "least_direct_gap_eV": 1.5, "density_g_per_cm3": 4.89, "volume_Å3_per_atom": 26.86, "magnetic_order": "antiferromagnetic", "kind_of_order_is_decided_in_this_method": true, "net_moment_μB_per_formula_unit": 0.0, "dimensions_of_bonding": 3, "is_polar": true, "nearest_neighbours_Å": {"Mn–S": 2.4, "In–S": 2.49, "Mn–Se": 2.54}, "neighbours": {"Mn": "1 S at 2.40 Å and 3 Se at 2.54 Å [MnSSe₃ tetrahedron, angles 103 to 115°]", "In1 and In2": "1 S at 2.49 Å and 3 Se at 2.59 to 2.60 Å [InSSe₃ tetrahedron, angles 105 to 117°]", "Se1, Se2 and Se3": "1 Mn at 2.54 Å and 2 In at 2.59 to 2.60 Å", "S": "1 Mn at 2.40 Å and 2 In at 2.49 Å"}, "shortest_distances_of_other_pairs_Å": {"Mn–In": 3.96, "In–In": 3.99}, "lowest_mixture_of_other_formulas": [{"formula": "In2Se3", "space_group": "I4_1/amd", "share_of_atoms": 0.714, "formation_energy_eV_per_atom": -0.674, "structure_is_by_analogy": true}, {"formula": "MnS", "space_group": "F-43m", "share_of_atoms": 0.286, "formation_energy_eV_per_atom": -1.103, "structure_is_from": "the Materials Project"}], "energy_above_that_mixture_meV_per_atom": 24}, "structure": {"cell": {"a": 5.716, "b": 5.747, "c": 6.998, "alpha": 65.81, "beta": 66.05, "gamma": 89.72}, "sites": [["Mn", "1a", 0, 0, 0], ["In", "1a", 0.2412, 0.7553, 0.5105], ["In", "1a", 0.4861, 0.5055, 0.0067], ["Se", "1a", 0.0746, 0.1372, 0.2755], ["Se", "1a", 0.6351, 0.6019, 0.2749], ["Se", "1a", 0.8556, 0.3611, 0.7379], ["S", "1a", 0.3727, 0.8924, 0.7531]], "relaxed_in": "r²SCAN+rVV10", "before_relaxation": {"source": "a calculated one from the Open Quantum Materials Database", "space_group": "P1", "cell": {"a": 5.824, "b": 5.841, "c": 7.065, "alpha": 65.62, "beta": 65.87, "gamma": 89.42}, "sites": [["Mn", "1a", 0, 0, 0], ["In", "1a", 0.2429, 0.7566, 0.5103], ["In", "1a", 0.4871, 0.5077, 0.0053], ["Se", "1a", 0.0788, 0.1376, 0.2697], ["Se", "1a", 0.6389, 0.6087, 0.2711], ["Se", "1a", 0.8615, 0.3619, 0.7396], ["S", "1a", 0.3665, 0.8927, 0.756]]}}, "notes_on_the_results": {"notes": ["Through its 3 Se and 1 S, Mn shares corners with 8 In. Through its 3 Se and 1 S, each In shares corners with 4 Mn and 4 In (In–S/Se–In 103 to 106°).", "The formation energy is relative to antiferromagnetic δ-Mn (lower in r²SCAN+rVV10 than its usual form), fcc In, trigonal Se and orthorhombic S₈.", "The MnS in the mixture lies 13 meV per atom below its usual form, which is in space group Fm-3m (COD 9008675)."]}, "run_times": {"relaxation_and_ground_state": ["The learned potential PET-OMat, first guess at the structure, which DFT may not use (7 atoms): 8 s on 4 vCPUs (AMD EPYC).", "r²SCAN+rVV10 single point, 2 runs (7 atoms, 4×4×4 k-mesh, spin-polarised): 15 s (light settings) and 25 s on 4 vCPUs (AMD EPYC).", "r²SCAN+rVV10 single point, 9 runs (spin-polarised): from 10 s (14 atoms, 32 k-points, light settings) to 33 s (14 atoms, 120 k-points) on 16 vCPUs (AMD EPYC), summing to 2.3 min.", "r²SCAN+rVV10 relaxation (7 atoms, 4×4×4 k-mesh, spin-polarised, 5 steps): 24 s on 16 vCPUs (AMD EPYC).", "r²SCAN+rVV10 single point with band energies, 2 runs (14 atoms, 120 k-points, spin-polarised): 34 s (bands at 14 k-points) and 4.5 min (bands at 113 k-points) on 16 vCPUs (AMD EPYC).", "Together these used 2.1 vCPU-hours."]}}